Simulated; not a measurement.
{"step": "CCN* → C2* + N*", "face": "Rh(211)", "about": "Part of a survey of atoms and small clusters of C, B, Si and P, some with N or O, which a precursor or co-reactant might leave in the thermal atomic layer deposition of Rh on itself. The slab was cut from the crystal at rev-vdW-DF2's lattice (a = 3.811 Å), and is 8.4 Å thick, with its lowest 50% of atoms held. It has (111) terraces three atoms wide, between (100) steps. In rev-vdW-DF2's tests of this slab with Cl, CO and an adatom, a finer k-mesh than the energies' moved an energy of adsorption by up to 0.02 eV (1.3%), a wider cell (where the site was the same) by 0.006 eV (0.4%), and more held layers by 0.03 eV (1.7%), where the percentages are of those energies' mean size. The clean slab has no moment in rev-vdW-DF2, but r²SCAN+rVV10 has a magnetic state that is 2 meV an atom lower, which isn't used.", "method": "Plane-wave PAW DFT in our DFT code. rev-vdW-DF2 made the structures and vibrations, from starts that learned potentials proposed, and r²SCAN+rVV10, optB88-vdW and RPBE are single points on those structures. optB88-vdW is close kin to rev-vdW-DF2, so their agreement shows little, and RPBE has no dispersion, so it binds large fragments too weakly. A star marks what is adsorbed. Each fragment is alone in its cell on a clean face, where a film that grows is crowded and rough. Energies are electronic, with no zero-point energy unless they say so. The slab is Rh72, with its lowest 36 atoms held, in a cell of 1.07 nm² by 22.5 Å, with a dipole correction. Its k-mesh is 2×2 shifted for structures and 3×3 for energies, which are extrapolated from a Gaussian smearing of 0.2 eV. Each energy had a search for lower electronic states. rev-vdW-DF2's also tested for a magnet, and the other methods have spin only where it found one. Wavenumbers are with the slab held still, so by the reduced mass the stretch of a bond to one of its atoms is too low, by up to about half where that atom is much the lighter. Reactants and products are each at their lowest found, and apart, from runs that aren't among those timed here. Atoms count as bonded within 1.22 times the sum of their covalent radii plus 0.1 Å, and hollows of different stacking aren't told apart.", "search": "The learned potential PET-MAD began 18 scans and 40 guesses with the bonds half made, and refined the lowest, which it also tried at 24 other places. Another learned potential climbed from 32 copies of the lowest tops. DFT tried 3 of the lowest paths, and a lower one may exist. Moves between sites and conformers are taken to be faster than the step. One calculator jumped between all these structures, which is the likely cause of any warning on its trajectory's energy.", "known_errors": ["Against 15 barriers of small molecules on Ru, Rh, Ir and NiAl, derived from measurements (three are those of functionals that match molecular beams, one of them RPBE), the mean absolute error was 0.41 eV (46% of the mean size) in rev-vdW-DF2, 0.50 (55%) in r²SCAN+rVV10, 0.35 (39%) in optB88-vdW and 0.16 (18%) in RPBE. On average rev-vdW-DF2 put the 7 from the gas 0.56 eV (77%) too low, the 5 splittings on the surface 0.29 eV (31%) too low and the 3 recombinations 0.28 eV (22%) too high. In rev-vdW-DF2, 29 differences between them of over 0.2 eV (0.87 on average) were 58% off, and 86% had the right sign. So rev-vdW-DF2 missed our pass mark (0.2 eV and 25%, with differences under 50% off and 85% right in sign). RPBE met it. Trends between faces are barely tested. No measured case had a halogen, a precursor or a large ligand, or was on Mo or a silicide.", "No measured case had B, Si, P, a bare cluster or a C–C scission, and the error in an energy of formation grows with each atom.", "A random 162 steps were searched again on PET-MAD alone, about three times as hard and from another seed. In rev-vdW-DF2 its top was over 0.1 eV lower (about 14% of a typical barrier) in 24, and that much higher in 11. Only 10 of the lower ones were converged saddles that lead to the products, and those were at most 0.5 eV lower.", "As a test of the program alone, VASP made r²SCAN+rVV10 single points on the same structures for 1099 steps of smaller fragments without spin. Its barriers differed from our DFT code's by a mean 0.004 eV (0.6% of their mean size), and by at most 0.03."], "outcome": "The top is a saddle that was converged on DFT's forces, with a negative curvature along its mode. DFT relaxations from its two sides gave the structures before and after it. Those could stop at 0.05 eV/Å, so either may be a shelf and no true minimum.", "top_above_the_reactants_eV": {"rev-vdW-DF2": 1.53, "r²SCAN+rVV10": 1.57, "optB88-vdW": 1.63, "RPBE": 1.66, "range": "0.13 eV, 8% of their mean size (0.10 eV without RPBE)"}, "reaction_energy_eV": {"rev-vdW-DF2": -0.6, "r²SCAN+rVV10": -0.71, "optB88-vdW": -0.51, "RPBE": -0.5, "range": "0.21 eV, 36% of their mean size (0.20 eV without RPBE)", "signs": "agree"}, "rates": {"about": "By transition-state theory, at kT/h over the highest in free energy of the top and the two sides, with no tunnelling, diffusion or count of equivalent paths. Where two fragments meet, a constant is per site, and is to be multiplied by both coverages. The adsorbate's atoms vibrate harmonically on a rigid slab, with imaginary modes and those under 50 cm⁻¹ raised to that, which understates the entropy of what is loosely bound.", "°C": [200, 300, 400], "forward": {"rev-vdW-DF2_zero_point_change_to_the_top_eV": -0.05, "rev-vdW-DF2_prefactor_over_the_top_at_300_°C_per_s": "4.2e+12", "log10_rate_constant_per_s": {"rev-vdW-DF2": [-3.1, -0.3, 1.6], "r²SCAN+rVV10": [-3.5, -0.7, 1.3], "optB88-vdW": [-4.2, -1.2, 0.9], "RPBE": [-4.5, -1.5, 0.6], "range": [1.4, 1.2, 1.0], "range_without_RPBE": [1.1, 0.9, 0.7]}}, "backward": {"rev-vdW-DF2_zero_point_change_to_the_top_eV": -0.04, "rev-vdW-DF2_prefactor_over_the_top_at_300_°C_per_s": "9.8e+12", "log10_rate_constant_per_s": {"rev-vdW-DF2": [-9.3, -5.4, -2.6], "r²SCAN+rVV10": [-10.9, -6.7, -3.8], "optB88-vdW": [-9.4, -5.5, -2.7], "RPBE": [-9.6, -5.7, -2.8], "range": [1.6, 1.3, 1.2], "range_without_RPBE": [1.6, 1.3, 1.2]}}}, "in_rev-vdW-DF2": {"apart": {"CCN*": "C to 3 Rh; C to 2 Rh; N to 2 Rh", "C2*": "C to 2 Rh; C to 3 Rh", "N*": "N to 3 Rh"}, "along_the_path": {"before": {"eV_against_the_top_on_the_structures_mesh": -1.23, "parting_C2–N3_Å": 1.28, "bonded": "C to 4 Rh; C to 2 Rh; N to 2 Rh"}, "top": {"eV_against_the_top_on_the_structures_mesh": 0.0, "parting_C2–N3_Å": 1.78, "bonded": "C to 2 Rh; C to 3 Rh; N to 3 Rh"}, "after": {"eV_against_the_top_on_the_structures_mesh": -0.39, "parting_C2–N3_Å": 2.35, "bonded": "C to 2 Rh; C to 3 Rh; N to 3 Rh"}}, "at_the_top": {"bonds_to_the_slab_Å": {"C1–Rh(s)": [1.94, 1.96], "C2–Rh(s)": [2.06, 2.06, 2.14], "N3–Rh(s)": [1.9, 2.0, 2.02]}, "own_bonds_Å": {"C1–C2": 1.39, "C2–N3": 1.78}, "bader_charge_e": -1.1, "bader_charges_e": {"C1": -0.24, "C2": -0.22, "N3": -0.65}, "work_function_eV": {"clean": 5.15, "with_it": 5.31}, "d_band_centre_of_the_bonded_atoms_when_clean_eV": -1.78, "largest_move_of_a_slab_atom_Å": 0.24, "wavenumbers_cm-1": "458i 250 329 381 403 459 490 586 1170", "structure_Å": "C1 0.00 0.00 0.69; C2 0.78 1.02 0.16; N3 2.54 0.75 0.26; Rh(s) -1.84 -0.11 0.08; Rh(s) 0.27 -1.85 0.10; Rh(s) 1.74 -0.14 -1.36; Rh(s) -0.43 1.65 -1.38; Rh(s) 2.04 2.53 -0.49; Rh(s) 4.23 0.76 -0.62"}}, "run_times": ["a search for a fragment's poses with the learned potential PET-MAD (75 atoms): 308 s on 16 vCPUs (Intel Xeon).", "a search for a step's saddles with the learned potential PET-MAD (75 atoms): 335 s on 16 vCPUs (AMD EPYC).", "rev-vdW-DF2 search for a saddle and its ends in our DFT code, with the learned potential PET-MAD choosing the steps (75 atoms): 605 s on 16 vCPUs (AMD EPYC).", "rev-vdW-DF2 relaxation of a slab in our DFT code (72 atoms): 34 s on 16 vCPUs (AMD EPYC).", "rev-vdW-DF2 single point on a slab in our DFT code, with a search for lower electronic states, 3 runs (72 to 75 atoms): 15 to 313 s each on 16 vCPUs (AMD EPYC).", "r²SCAN+rVV10 single point on a slab in our DFT code, with a search for lower electronic states, 2 runs (72 to 75 atoms): 139 to 295 s each on 16 vCPUs (AMD EPYC, Intel Xeon).", "optB88-vdW single point on a slab in our DFT code, with a search for lower electronic states, 2 runs (72 to 75 atoms): 33 to 67 s each on 16 vCPUs (AMD EPYC, Intel Xeon).", "RPBE single point on a slab in our DFT code, with a search for lower electronic states, 2 runs (72 to 75 atoms): 38 to 39 s each on 16 vCPUs (AMD EPYC).", "searches for saddles and their ends with a learned potential, and not DFT (75 atoms): 13 s on one shared H100.", "rev-vdW-DF2 force constants of an adsorbate by finite differences in our DFT code (75 atoms): 281 s on 16 vCPUs (AMD EPYC)."]}